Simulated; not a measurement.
{"series": "Competing phases: rutile TiO₂ with n times 2 Y for Ti and 1 O vacancy, in the lowest arrangement found, stress-free", "what_changes": "the share", "about": "These values are gathered from the members' own records, and the series may have further members that aren't given here. A pair of members is compared in the methods that have both. The methods disagree on it if two put it in opposite orders, each by more than any stated margin, and it's otherwise too close to tell if one is within that margin. Signs are counted likewise. A percentage is null where the mean size is within the margin. Agreement between methods doesn't show that they're right.", "quantities": [{"quantity": "the anatase phase's energy over the rutile one's, in meV per formula unit"}, {"quantity": "the brookite phase's energy over the rutile one's, in meV per formula unit", "methods_and_checks": [{"for": ["n = 0"], "about": "DFT in VASP at 0 K, in small ordered cells, from structures that the learned potential PET-MAD proposed. Each functional has its own relaxations, but for HSE06, which is on the r²SCAN+rVV10 structures. Of the checks against measurements that bear on such cells, r²SCAN+rVV10 passed none and missed 1, as the members' records say. Every method here puts undoped anatase, brookite and α-PbO₂-type TiO₂ below rutile, though all three are measured to lie above it."}, {"for": ["n = 1 in 16 formula units, Ti₁₄Y₂O₃₁", "n = 1 in 8 formula units, Ti₆Y₂O₁₅", "n = 2 in 8 formula units, Ti₄Y₄O₁₄"], "about": "DFT in VASP at 0 K, in small ordered cells, from structures that the learned potential PET-MAD proposed. Each functional has its own relaxations, but for HSE06, which is on the r²SCAN+rVV10 structures. Of the checks against measurements that bear on such cells, r²SCAN+rVV10 passed none and missed 1, as the members' records say. A doped cell is one arrangement in one shape of cell, either of which can decide the sign of a change. Every method here puts undoped anatase, brookite and α-PbO₂-type TiO₂ below rutile, though all three are measured to lie above it."}], "members": [{"member": "n = 0", "PBEsol": -41.3, "HSE06": -40.8}, {"member": "n = 1 in 16 formula units, Ti₁₄Y₂O₃₁", "note": "As the cell repeats, its added Y atoms form endless rows of sites under 4.7 Å apart. The rutile cell is partly rebuilt, since its framework has 1 bond that the ideal phase lacks. The brookite cell ends in another form in the LDA than in r²SCAN+rVV10 and PBEsol, so their values are for different structures, in which some distances differ by about 1.8 Å or more, even at one volume. The brookite cell is partly rebuilt, since in r²SCAN+rVV10 and PBEsol its framework has 1 bond that the ideal phase lacks. The brookite cell is partly rebuilt, since in the LDA its framework has 3 bonds that the ideal phase lacks. ", "PBEsol": -51.1, "HSE06": -63.1}, {"member": "n = 1 in 8 formula units, Ti₆Y₂O₁₅", "note": "As the cell repeats, its added Y atoms form endless sheets of sites under 4.7 Å apart. The brookite cell is partly rebuilt, since its framework has 4 bonds that the ideal phase lacks.", "PBEsol": -147.4, "HSE06": -129.2}, {"member": "n = 2 in 8 formula units, Ti₄Y₄O₁₄", "note": "As the cell repeats, its added Y atoms form an endless network of sites under 4.7 Å apart. From some starts the learned potential relaxed the rutile cell into another structure, which it put about 301 meV per formula unit lower, so that cell is probably only metastable. From some starts the learned potential relaxed the brookite cell into another structure, which it put about 125 meV per formula unit lower, so that cell is probably only metastable. The brookite cell is partly rebuilt, since its framework has 4 bonds that the ideal phase lacks.", "PBEsol": -140.4}], "agreement": {"margin": 1.5, "all methods": {"on_each_member's_sign": {"agree": 3, "disagree": 0}, "on_each_pair's_order": {"agree": 3, "disagree": 0}}, "HSE06 against PBEsol": {"on_each_member's_sign": {"agree": 3, "disagree": 0}, "on_each_pair's_order": {"agree": 3, "disagree": 0}, "mean_difference": 2.23, "mean_absolute_difference_as_percent_of_the_mean_size": 12.8, "mean_absolute_difference_in_changes_between_members_as_percent_of_their_mean_size": 28.5}}}, {"quantity": "the α-PbO₂-type phase's energy over the rutile one's, in meV per formula unit", "methods_and_checks": [{"for": ["n = 0"], "about": "DFT in VASP at 0 K, in small ordered cells, from structures that the learned potential PET-MAD proposed. Each functional has its own relaxations, but for HSE06, which is on the r²SCAN+rVV10 structures. Of the checks against measurements that bear on such cells, r²SCAN+rVV10 passed none and missed 1, as the members' records say. Every method here puts undoped anatase, brookite and α-PbO₂-type TiO₂ below rutile, though all three are measured to lie above it."}, {"for": ["n = 1 in 16 formula units, Ti₁₄Y₂O₃₁", "n = 1 in 12 formula units, Ti₁₀Y₂O₂₃", "n = 1 in 8 formula units, Ti₆Y₂O₁₅", "n = 2 in 8 formula units, Ti₄Y₄O₁₄"], "about": "DFT in VASP at 0 K, in small ordered cells, from structures that the learned potential PET-MAD proposed. Each functional has its own relaxations, but for HSE06, which is on the r²SCAN+rVV10 structures. Of the checks against measurements that bear on such cells, r²SCAN+rVV10 passed none and missed 1, as the members' records say. A doped cell is one arrangement in one shape of cell, either of which can decide the sign of a change. Every method here puts undoped anatase, brookite and α-PbO₂-type TiO₂ below rutile, though all three are measured to lie above it."}], "members": [{"member": "n = 0", "PBEsol": -22.4, "HSE06": -6.2}, {"member": "n = 1 in 16 formula units, Ti₁₄Y₂O₃₁", "note": "As the cell repeats, its added Y atoms form endless rows of sites under 4.7 Å apart. The rutile cell is partly rebuilt, since its framework has 1 bond that the ideal phase lacks. The α-PbO₂-type cell is partly rebuilt, since its framework has 6 bonds that the ideal phase lacks.", "PBEsol": -41.0, "HSE06": -28.8}, {"member": "n = 1 in 12 formula units, Ti₁₀Y₂O₂₃", "note": "As the cell repeats, its added Y atoms form endless sheets of sites under 4.7 Å apart. The rutile cell ends in another form in PBEsol than in the LDA, so their values are for different structures, in which some distances differ by about 0.7 Å or more, even at one volume. The rutile cell is partly rebuilt, since in the LDA its framework has 1 bond that the ideal phase lacks. The α-PbO₂-type cell ends in another form in PBEsol than in r²SCAN+rVV10 and the LDA, so their values are for different structures, in which some distances differ by about 1.9 Å or more, even at one volume. The α-PbO₂-type cell is partly rebuilt, since in r²SCAN+rVV10 its framework has 5 bonds that the ideal phase lacks. The α-PbO₂-type cell is partly rebuilt, since in PBEsol its framework has 2 bonds that the ideal phase lacks. The α-PbO₂-type cell is partly rebuilt, since in the LDA its framework has 7 bonds that the ideal phase lacks. HSE06's energy for the α-PbO₂-type cell isn't for the form that r²SCAN+rVV10 kept, but for another of that functional's relaxed forms, which HSE06 puts 30 meV per formula unit lower. ", "PBEsol": -69.0, "HSE06": -54.2}, {"member": "n = 1 in 8 formula units, Ti₆Y₂O₁₅", "note": "As the cell repeats, its added Y atoms form endless sheets of sites under 4.7 Å apart. The α-PbO₂-type cell ends in another form in PBEsol than in the LDA, so their values are for different structures, in which some distances differ by about 0.6 Å or more, even at one volume. From some starts the learned potential relaxed the α-PbO₂-type cell into another structure, which it put about 109 meV per formula unit lower, so that cell is probably only metastable. The α-PbO₂-type cell is partly rebuilt, since in r²SCAN+rVV10, PBEsol and the LDA its framework has 4 bonds that the ideal phase lacks.", "PBEsol": -84.6, "HSE06": -55.7}, {"member": "n = 2 in 8 formula units, Ti₄Y₄O₁₄", "note": "As the cell repeats, its added Y atoms form an endless network of sites under 4.7 Å apart. From some starts the learned potential relaxed the rutile cell into another structure, which it put about 301 meV per formula unit lower, so that cell is probably only metastable. From one start PBEsol relaxed the α-PbO₂-type cell into another structure, 100 meV per formula unit lower. From some starts the learned potential relaxed the α-PbO₂-type cell into another structure, which it put about 388 meV per formula unit lower, so that cell is probably only metastable.", "PBEsol": -22.5}], "agreement": {"margin": 1.5, "all methods": {"on_each_member's_sign": {"agree": 4, "disagree": 0}, "on_each_pair's_order": {"agree": 5, "disagree": 0, "too_close_to_tell": 1}}, "HSE06 against PBEsol": {"on_each_member's_sign": {"agree": 4, "disagree": 0}, "on_each_pair's_order": {"agree": 5, "disagree": 0, "too_close_to_tell": 1}, "mean_difference": 18.0, "mean_absolute_difference_as_percent_of_the_mean_size": 33.2, "mean_absolute_difference_in_changes_between_members_as_percent_of_their_mean_size": 24.0}}}]}